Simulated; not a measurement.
{"formula": "SrNbF7", "space_group": "P2_1/m", "property": "electronic permittivity and Born charges", "method": {"name": "HSE06 perturbation theory, with the ions held, on the structure from r²SCAN", "program": "dft", "known_error": "In our tests of HSE06 on 19 crystals without moments, the electronic permittivity was typically 2% from the measured one, and at worst 35% too low."}, "notes": ["The indices and the reflectance, at normal incidence, hold well below the gap and above the vibrations, and the polarisability is by Clausius and Mossotti's relation. A single permittivity is a mean over directions, and the single index and the reflectance follow from the mean electronic permittivity. The principal indices are listed lowest first, and the birefringence is their spread.", "Tensors have x along a and y in the plane of a and b, and a Born tensor is that of the atom at its site's listed position, with a row for each direction of the field. An element's sites are numbered in the structure's order.", "The structure's stability wasn't tested in HSE06.", "The remaining notes are on the crystal's structure and ground state.", "The gap of a halide in r²SCAN is typically 25 to 35% too narrow, by our tests."], "values": {"electronic_permittivity": 2.39, "refractive_index": 1.55, "principal_refractive_indices": [1.536, 1.536, 1.565], "birefringence": 0.029, "reflectance_below_the_gap": 0.046, "electronic_polarisability_Å3_per_formula_unit": 8.9, "electronic_permittivity_tensor": [[2.37, 0, 0.03], [0, 2.36, 0], [0.03, 0, 2.44]], "born_charges_e": [{"site": "Sr", "mean": 2.76, "tensor": [[2.7, 0, -0.04], [0, 2.73, 0], [0.11, 0, 2.85]]}, {"site": "Nb", "mean": 5.1, "tensor": [[5.05, 0, 0.23], [0, 4.97, 0], [0.09, 0, 5.29]]}, {"site": "F1", "mean": -1.09, "tensor": [[-1.39, 0, 0.66], [0, -0.56, 0], [0.71, 0, -1.3]]}, {"site": "F2", "mean": -1.13, "tensor": [[-1.01, 0, 0.49], [0, -0.64, 0], [0.48, 0, -1.74]]}, {"site": "F3", "mean": -1.14, "tensor": [[-0.94, 0, -0.64], [0, -0.61, 0], [-0.63, 0, -1.87]]}, {"site": "F4", "mean": -1.17, "tensor": [[-1.18, -0.53, -0.41], [-0.51, -1.29, -0.3], [-0.38, -0.25, -1.03]]}, {"site": "F5", "mean": -1.09, "tensor": [[-1.02, -0.7, 0.06], [-0.71, -1.65, 0.06], [0, -0.05, -0.59]]}]}, "structure": {"cell": {"a": 4.872, "b": 7.216, "c": 6.716, "beta": 94.32}, "sites": [["Sr", "2e", 0.0312, 0.25, 0.3193], ["Nb", "2e", 0.4642, 0.25, 0.783], ["F", "2e", 0.1667, 0.25, 0.9546], ["F", "2e", 0.5812, 0.25, 0.5055], ["F", "2e", 0.6491, 0.25, 0.0525], ["F", "4f", 0.1908, 0.0756, 0.6418], ["F", "4f", 0.325, 0.5267, 0.2153]], "relaxed_in": "r²SCAN", "starting_structure": "a calculated one from the Open Quantum Materials Database"}, "ground_state": {"method": "r²SCAN", "program": "dft", "energy_above_hull_meV_per_atom": 0, "magnetic_order": "none"}, "run_times": {"this_property": ["HSE06 single point (18 atoms, 12 k-points): 15 s on 16 vCPUs (Intel Xeon).", "HSE06 DFPT permittivity and Born charges with their ground state (18 atoms, 12 k-points, further k-points of its own for the field's response): 61 s on 16 vCPUs (Intel Xeon).", "Together these used 20 vCPU-minutes."]}}